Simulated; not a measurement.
{"formula": "ZnMn3O(PO4)3", "space_group": "P2_1/m", "property": "Bader charges", "method": {"name": "r²SCAN+U (U = 1.7 eV on Mn), with Bader's analysis of the density", "program": "our DFT code", "known_error": "In our tests on over 100 crystals, our DFT code's and VASP's mean charges of an element differed by 0.01 e in the median, and by about 0.3 e at most, in perchlorates, where our DFT code's match a calculation with all the electrons."}, "notes": ["Sites are numbered by element in the order of the structure's list, and are given only where an element's atoms differ by 0.05 e or more.", "A Bader charge is not an oxidation state: in a salt it's usually smaller, and in an alloy it also counts how the atoms share the space.", "Our own script averages the atoms' charges, and gives any maximum of the density on a bond between two like atoms of a non-metal or metalloid to those atoms.", "The remaining notes are on the crystal's structure and ground state.", "In our tests on oxides, the gap in r²SCAN with a U missed measured ones by 0.5 eV on average, and was about as often too wide as too narrow.", "r²SCAN+U can choose the wrong magnetic order, or give one to a crystal that really has none."], "caution": "The crystal's structure or ground state is in some doubt; see the notes after the results.", "values": {"mean_charges_e": {"Zn": 1.46, "Mn": 1.92, "P": 3.89, "O": -1.45}, "charges_of_unlike_sites_e": {"Mn1": 1.87, "Mn2": 1.93, "Mn3": 1.96, "O1": -1.52, "O2": -1.18, "O3": -1.43, "O4": -1.46, "O5": -1.5, "O6": -1.51, "O7": -1.52, "O8": -1.49, "O9": -1.43, "O10": -1.46}, "mean_basin_volumes_Å3": {"Zn": 11.4, "Mn": 8.4, "P": 2.8, "O": 14.9}}, "structure": {"cell": {"a": 7.578, "b": 6.102, "c": 10.535, "beta": 99.17}, "sites": [["Zn", "2e", 0.3771, 0.25, 0.8732], ["Mn", "2a", 0, 0, 0], ["Mn", "2e", 0.3585, 0.25, 0.204], ["Mn", "2e", 0.7688, 0.25, 0.4509], ["P", "2e", 0.2068, 0.25, 0.4739], ["P", "2e", 0.6892, 0.25, 0.1324], ["P", "2e", 0.7229, 0.25, 0.7688], ["O", "2e", 0.0159, 0.25, 0.4061], ["O", "2e", 0.1166, 0.25, 0.0838], ["O", "2e", 0.337, 0.25, 0.3751], ["O", "2e", 0.4956, 0.25, 0.0527], ["O", "2e", 0.6513, 0.25, 0.269], ["O", "2e", 0.7699, 0.25, 0.6361], ["O", "2e", 0.894, 0.25, 0.8708], ["O", "4f", 0.2199, 0.5336, 0.8972], ["O", "4f", 0.2548, 0.0533, 0.5643], ["O", "4f", 0.3996, 0.5598, 0.201]], "relaxed_in": "r²SCAN+U (U = 1.7 eV on Mn)", "starting_structure": "a calculated one from the Materials Project"}, "ground_state": {"method": "r²SCAN+U", "program": "our DFT code", "energy_above_hull_meV_per_atom": 61, "magnetic_order": "ferrimagnetic", "kind_of_order_is_decided_in_this_method": false}, "notes_on_the_results": {"notes": ["The remaining notes are on the crystal's structure and ground state.", "The magnetic order is undecided, since the lowest states are too close to rank with confidence."]}, "run_times": {"this_property": ["Our DFT code, r²SCAN+U single point with Bader charges (40 atoms, 96 k-points, spin-polarised): 2.5 min on 16 vCPUs (Intel Xeon)."]}}